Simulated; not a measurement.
{"formula": "Rb2CuNiCl6", "space_group": "I4/mmm", "property": "orbital make-up of the electronic states", "method": {"name": "r²SCAN+U (U = 3 eV on Cu and 2.4 eV on Ni), with Löwdin's projections of the states", "program": "our DFT code", "known_error": "In our tests on eleven compounds of Cr to Ni, VASP's U, which acts on other orbitals than our DFT code's, gave the d states 1 to 9 points more of the valence edge, in one made the lowest empty state another band's, and moved the d states' centre up by up to 0.4 eV and the anion's p down by up to 0.6 in the five where those were compared, while another choice of orbitals often changes a share by 10 to 60% of itself."}, "notes": ["Our DFT code projects the states on free atoms' orbitals, made orthogonal by Löwdin's method, and our own script averages over energy, so counts and shares are approximate.", "A shell's centre is the mean energy of the middle 80% of its filled states, over all its element's atoms, and its marks are the means around their 10% and 90% points. Its count includes its share of the bonds, so a formally empty shell has one too.", "Energies are from the valence-band top, and states are counted down to −12 eV, or −17 for Rb 4p and Cl 3p. A shell may have gaps between its marks, so its centre is a mean and needn't be a level. Weight in a distant band can pull a mark far out, and the centre too.", "The U lowers the filled states of the shell that it acts on and raises the empty ones, so these figures depend on its size.", "The shares of the highest filled and the lowest empty state are means over any states that are degenerate with them. Those within 0.3 eV can differ, since a flatter band nearby can outweigh that state.", "The rest of the states lies in shells that aren't named, such as most elements' outer s, or in no orbital, as between the atoms. Most metals' empty p shells aren't projected on, so their neighbours' counts and shares take in part of that weight.", "These states are calculated without spin–orbit coupling, which would split Rb 4p.", "The remaining notes are on the crystal's structure and ground state.", "In our tests on five chlorides and bromides, the gap in r²SCAN with a U was up to 1.5 eV too narrow.", "r²SCAN+U can choose the wrong magnetic order, or give one to a crystal that really has none.", "Where Cu is beyond divalent, the gap and the moments can be false: r²SCAN with a U gave both to LaCuO₃, whose films are paramagnetic metals (Wang et al., arXiv:2504.07369, 2025)."], "caution": "The crystal's structure or ground state is in some doubt; see the notes after the results.", "values": {"filled_shells": {"Rb 4p": {"electrons_per_atom": 6.0, "centre_eV": -8.55, "lower_mark_eV": -8.6, "upper_mark_eV": -8.5}, "Cu 3d": {"electrons_per_atom": 9.4, "centre_eV": -3.18, "lower_mark_eV": -4.5, "upper_mark_eV": -1.3}, "Ni 3d": {"electrons_per_atom": 8.3, "centre_eV": -3.3, "lower_mark_eV": -5.1, "upper_mark_eV": -1.2}, "Cl 3p": {"electrons_per_atom": 5.6, "centre_eV": -1.57, "lower_mark_eV": -3.9, "upper_mark_eV": -0.4}}, "shares_within_0.3_eV_of_the_valence_band_top_percent": {"Cl 3p": 93, "Ni 3d": 3, "Cu 3d": 3, "the rest": 1}, "shares_within_0.3_eV_of_the_conduction_band_bottom_percent": {"Cu 3d": 48, "Cl 3p": 45, "Ni 3d": 2, "the rest": 5}, "shares_of_the_highest_filled_state_percent": {"Cl 3p": 100}, "shares_of_the_lowest_empty_state_percent": {"Cu 3d": 53, "Cl 3p": 43, "the rest": 4}}, "structure": {"cell": {"a": 6.799, "c": 10.349}, "sites": [["Rb", "4d", 0, 0.5, 0.25], ["Cu", "2a", 0, 0, 0], ["Ni", "2b", 0, 0, 0.5], ["Cl", "4e", 0, 0, 0.2779], ["Cl", "8h", 0.2402, 0.2402, 0]], "relaxed_in": "r²SCAN+U (U = 3 eV on Cu and 2.4 eV on Ni)", "starting_structure": "a calculated one from the Alexandria database"}, "ground_state": {"method": "r²SCAN+U", "program": "our DFT code", "energy_above_hull_meV_per_atom": 35, "magnetic_order": "antiferromagnetic"}, "notes_on_the_results": {"notes": ["The highest energy at which Rb 4p holds most of the states is −8.48 eV, and the next band begins 3.00 eV above that.", "The remaining notes are on the crystal's structure and ground state.", "The crystal's relaxation moved far from the starting structure.", "Against the structure on which the magnetic orders were first compared, the lowest one's relaxation strains the crystal by up to 4.5% and shifts atoms by up to 0.19 Å.", "The electrons with a U may settle in several states, and this is the lowest that a search found in this cell."]}, "run_times": {"this_property": ["Our DFT code, r²SCAN+U single point with density of states (20 atoms, 48 k-points, 384-point k-mesh for the density of states, spin-polarised): 62 s on 16 vCPUs (Intel Xeon)."]}}